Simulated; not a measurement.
{"formula": "Pd2Ge3", "space_group": "Pnma", "property": "relaxed structure and formation energy", "method": {"name": "r²SCAN", "program": "dft", "known_error": "On alloys and other crystals with few anions or none in our tests, it missed measured formation enthalpies by 0.05 eV per atom and volumes by 1.5% on average. Its competing phases and elements may have used any of our builds. Put on one zero, their energies agreed within 0.13 meV per atom in nine of ten, but about one magnetic run in fifty ended in another state."}, "notes": ["A learned potential took the relaxation's first steps, and DFT finished it. No distortion of lower symmetry was looked for, except any that an order of spins or orbitals brings, so the crystal may be unstable against one.", "The hull is built from a list of measured and predicted phases of these elements, in the same method. Most of those were relaxed by a learned potential and then loosely by DFT, which in a few left the potential's cell as it was.", "In our tests the cohesive energies of 22 transition metals missed by 0.4 eV per atom on average, and a compound carries its elements' errors in proportion.", "The states at the Fermi level are averaged over about 0.1 eV.", "A label such as Pd1 counts that element's sites, in the structure's order.", "The formation energy is relative to fcc Pd (ferromagnetic in r²SCAN, unlike the real metal; the moments lower that metal by about 10 meV per Pd atom) and diamond Ge.", "Our list of phases has no other structure of this formula, so none was compared."], "values": {"formation_energy_eV_per_atom": -0.256, "energy_above_hull_meV_per_atom": 78, "cohesive_energy_eV_per_atom": 4.22, "band_gap_eV": 0.0, "states_at_fermi_level_per_eV_per_atom": 0.19, "unenhanced_sommerfeld_coefficient_mJ_per_K2_per_mol_of_atoms": 0.45, "density_g_per_cm3": 8.3, "volume_Å3_per_atom": 17.23, "magnetic_order": "none", "dimensions_of_bonding": 3, "is_polar": false, "nearest_neighbours_Å": {"Pd–Ge": 2.51, "Ge–Ge": 2.52}, "neighbours": {"Pd1": "6 Ge at 2.51 to 2.62 Å and 3 Pd (2 at 2.92 and 1 at 2.99 Å)", "Pd2": "6 Ge at 2.51 to 2.58 Å and 1 Pd at 2.99 Å", "Ge1": "5 Pd (1 at 2.51, 2 at 2.53 and 2 at 2.62 Å) and 2 Ge at 2.91 Å", "Ge2": "3 Pd (2 at 2.51 and 1 at 2.52 Å) and 1 Ge at 2.52 Å", "Ge3": "1 Ge at 2.52 Å and 4 Pd (2 at 2.55, 1 at 2.58 and 1 at 2.60 Å)"}, "lowest_mixture_of_other_formulas": [{"formula": "PdGe", "space_group": "Pnma", "share_of_atoms": 0.8, "formation_energy_eV_per_atom": -0.418, "structure_is_from": "the Materials Project"}, {"formula": "Ge", "share_of_atoms": 0.2}], "energy_above_that_mixture_meV_per_atom": 78}, "structure": {"cell": {"a": 16.778, "b": 3.245, "c": 6.328}, "sites": [["Pd", "4c", 0.0036, 0.25, 0.1918], ["Pd", "4c", 0.3303, 0.25, 0.2013], ["Ge", "4c", 0.0696, 0.25, 0.5484], ["Ge", "4c", 0.2723, 0.25, 0.8344], ["Ge", "4c", 0.3875, 0.25, 0.579]], "relaxed_in": "r²SCAN", "before_relaxation": {"source": "a guess, made by putting other elements into another crystal's structure, and relaxing or resizing it with learned potentials", "space_group": "Pnma", "cell": {"a": 16.747, "b": 3.309, "c": 6.308}, "sites": [["Pd", "4c", 0.0043, 0.25, 0.1927], ["Pd", "4c", 0.3304, 0.25, 0.2017], ["Ge", "4c", 0.07, 0.25, 0.5539], ["Ge", "4c", 0.2724, 0.25, 0.831], ["Ge", "4c", 0.3884, 0.25, 0.5788]]}}, "notes_on_the_results": {"notes": ["The relaxed crystal is itself among the listed phases, one built by analogy with a form of Pt₂Ge₃.", "No lower state came from starting with parallel spins."]}, "run_times": {"relaxation_and_ground_state": ["The learned potential PET-MAD, first guess at the structure, which DFT may not use (20 atoms): 11 s on 4 vCPUs (AMD EPYC).", "r²SCAN single point, 2 runs (20 atoms): 31 s (108 k-points, light settings) and 32 s (30 k-points, spin-polarised) on 4 vCPUs (AMD EPYC).", "r²SCAN single point, 3 runs (20 atoms): from 13 s (108 k-points, spin-polarised, light settings) to 16 s (264 k-points) on 16 vCPUs (AMD EPYC), summing to 42 s.", "r²SCAN relaxation (20 atoms, 120 k-points, 7 steps): 23 s on 16 vCPUs (AMD EPYC).", "r²SCAN single point with band energies (20 atoms, 140 k-points, bands at 156 k-points): 35 s on 16 vCPUs (AMD EPYC).", "Together these used 32 vCPU-minutes."]}}